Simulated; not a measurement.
{"molecule": "BF", "what": "How boron monofluoride ionises, takes up an electron and breaks into ions, in the gas", "formula": "BF", "about": "Each species is calculated as one molecule in vacuum, in its lowest form found. Molecules are chosen to fill series, and some have never been made.", "series": ["The ions of MF, in the gas", "The ions of BX, in the gas", "The ions of BHₙF, in the gas", "The ions of BMeₙF, in the gas", "The ions of BFₙ, in the gas", "The ions of BFClₙ, in the gas", "The ions of BFBrₙ, in the gas", "The ions of BFIₙ, in the gas", "The ions of BF(NH2)ₙ, in the gas", "The ions of BF(OH)ₙ, in the gas", "Ions by the loss of F from MF, in the gas", "Ions by the loss of X from BX, in the gas", "Ions by the loss of F from BHₙF, in the gas", "Ions by the loss of F from BMeₙF, in the gas", "Ions by the loss of F from BFₙ, in the gas", "Ions by the loss of F from BFClₙ, in the gas", "Ions by the loss of F from BFBrₙ, in the gas", "Ions by the loss of F from BFIₙ, in the gas", "Ions by the loss of F from BF(NH2)ₙ, in the gas", "Ions by the loss of F from BF(OH)ₙ, in the gas"], "method": {"program": "PySCF 2.15.1, with density fitting. Our own code converges most of its orbitals, by direct minimisation, moves the atoms, and does some of its sums in a faster order.", "structures": "Relaxed in ωB97X-D3(BJ) and def2-TZVP (def2-SVP on C and H past 12 atoms), with core potentials beyond Kr, and with diffuse s and p functions for an anion. Differences of its forces gave the harmonic vibrations. Hirshfeld's charges and spins rest on spherical, spin-restricted Hartree–Fock atoms in their ground configurations, with fractional fillings.", "search": "A neutral's shapes, conformers and spins were searched with the learned potential OrbMol-v2, and then with DFT. Each ion was relaxed in its likely spins, first in def2-SVP, from the neutral's structure, from forms that the potential proposed and, with up to 8 atoms, from stretched and bent ones. It's the lowest form that any start reached, even if its bonds changed. Other isomers weren't searched for, and may lie lower.", "energies": "Differences of single points on those structures, with all electrons and scalar relativity (X2C), in x2c-TZVPPall with diffuse s, p and d functions (on H, x2c-TZVPall with a diffuse s). Each electronic state is the lowest found in ωB97X-D3(BJ), and the other methods start from it. Open shells are unrestricted, and so is a singlet where that was found to lower it. The main method is ωB97M-V, whose VV10 term is added after convergence, and B2GP-PLYP is a double hybrid. Each species has the spin that is lowest in ωB97M-V, unless all three other functionals put another lower. PBE0, and r²SCAN more so, tend to spread a hole or an extra electron too widely, which makes such ions too stable. An anion counts only if it holds its electron, in ωB97M-V and at its own structure, since the energy of one that doesn't depends on the basis.", "CCSD(T)": "On BHandHLYP's determinant of the same state, in x2c-QZVPPall with diffuse s to f functions (on H, x2c-TZVPPall with diffuse s and p). The empty orbitals are cut to the natural ones with fillings over about 10⁻⁴, and MP2 adds the rest. The valence is correlated, with the outer core of groups 1 to 12 and the filled d shell of groups 13 and 14. It isn't extrapolated to a complete basis.", "shared_terms": "Every method's value includes the same spin–orbit shift, from two-component X2C with Boettger's screening, in a split-valence basis, with 30% exact and 70% non-collinear Slater exchange, whose spin part is scaled where a transition metal's spin would otherwise change. In tests that scaling itself lowered a state by up to 0.14 eV (2% of an ionisation energy), and which states had it isn't recorded. The shift can also miss much of a degenerate level's lowering, which matters most in small radicals of heavy metals. Adiabatic values and thresholds are for 0 K, with the same unscaled zero-point energies. Vertical ones have none. An affinity is positive where the anion lies below the neutral.", "neutrals_whose_search_was_refined_in_PBE0-D3(BJ)_in_dft": ["BF"]}, "checks_against_measurements": ["On 58 measured vertical ionisation energies of main-group molecules (all closed-shell, and mostly halides, hydrides and organics), ωB97M-V is off by a mean of 0.14 eV (1.3%), which passes the limit of 3% that was set beforehand, as do its trends. Its mean signed error is -0.7%, and its largest is 0.64 eV. Its differences between related molecules are 8% off, and 123 of the 123 that are clearly not zero have the right sign. The other methods' mean errors are PBE0-D3(BJ) 2.6% on 58, r²SCAN-D4 3.9% on 58, B2GP-PLYP-D3(BJ) 1.5% on 58, CCSD(T) 0.8% on 57.", "On 34 measured adiabatic ionisation energies of main-group molecules (mostly small hydrides, halides and alkyls, and none of Ga, In, Sn or Zn), ωB97M-V is off by a mean of 0.16 eV (1.6%), which passes the limit of 3% that was set beforehand, as do its trends. Its mean signed error is -1.5%, and its largest is 0.49 eV. Its differences between related molecules are 6% off, and 62 of the 63 that are clearly not zero have the right sign. The other methods' mean errors are PBE0-D3(BJ) 2.0% on 52, r²SCAN-D4 2.6% on 52, B2GP-PLYP-D3(BJ) 1.4% on 52, CCSD(T) 0.7% on 52. Cases that ωB97M-V was probably fitted to don't count for it.", "On 16 measured thresholds of dissociative ionisation (of halomethanes, three hydrides and three carbonyls), ωB97M-V is off by a mean of 0.25 eV (2.1%), which passes the limit of 3% that was set beforehand, as do its trends. It had no case like this one, so this counts as unchecked.", "Vertical affinities and the other thresholds have no check of their own."], "check_of_the_search": "120 of these molecules, of up to 25 atoms, were drawn at random and calculated again from other starts, with twice the search. Of 63 main-group ones, 59 kept their ionisation energies and adiabatic affinity within 0.05 eV (about 0.5% of an ionisation energy), and in 1 a value changed by over 0.2 eV or only one search found the ion. Of 57 with a transition metal, 54 kept their ionisation energies and adiabatic affinity within 0.05 eV (about 0.5% of an ionisation energy), and in none a value changed by over 0.2 eV or only one search found the ion.", "check_in_a_second_code": "Psi4 1.11 repeated ωB97M-V's single points for 56 small molecules drawn at random, from its own first guess and with no search for the electronic state. Of 99 adiabatic ionisation energies and affinities, 88 agree within 0.02 eV (about 0.2% of an ionisation energy, or 1% of an affinity), and 9 differ by over 0.1 eV. In 8 of those Psi4's total energies are the higher, as they would be if it stopped in a higher state. The median difference is 0.3 meV. ", "ionisation": {"vertical_ionisation_energy": {"eV": {"ωB97M-V": 11.16, "PBE0-D3(BJ)": 10.94, "r²SCAN-D4": 10.76, "B2GP-PLYP-D3(BJ)": 10.97, "CCSD(T)": 11.2}, "agreement": "They agree on its sign, and span 0.44 eV (4% of ωB97M-V's).", "of_which_eV": {"spin–orbit": 0.0}}, "adiabatic_ionisation_energy": {"eV": {"ωB97M-V": 11.09, "PBE0-D3(BJ)": 10.85, "r²SCAN-D4": 10.69, "B2GP-PLYP-D3(BJ)": 10.88, "CCSD(T)": 11.11}, "agreement": "They agree on its sign, and span 0.42 eV (4% of ωB97M-V's).", "of_which_eV": {"zero-point": 0.02, "spin–orbit": 0.0}}, "the_ion's_relaxation_from_the_neutral's_structure_in_ωB97M-V_eV": -0.1, "the_orbital_that_is_emptied_in_ωB97M-V": {"percent_on": {"B 2s": 76, "B 2p": 15, "F 2p": 4}, "rms_radius_Å": 1.2, "without_that_electron_it_is_a": "doublet"}}, "attachment": {"notes": ["At the neutral's structure, BF⁻ isn't bound in these calculations, so no vertical affinity is given.", "No form of BF⁻ was found that holds its electron and lies less than 1 eV above BF, in ωB97X-D3(BJ) and without zero-point energy."]}, "breaking": {"a_threshold_is": "The least energy that an electron has to bring, for two parts at rest in their lowest forms. An ion can appear later than that, since no barrier or rate of breaking is calculated, and attachment happens only at the molecule's resonances, which aren't calculated either. A negative threshold means that the step gives out energy. To break a bond into neutrals or an ion pair, an electron usually has to excite the molecule first, which can take several eV more than the energy given. Only the breaks that are listed were calculated, and another, such as one within a ligand or the loss of H2 or HX, may need less.", "breaks": [{"parts": [{"species": "B", "name": "boron atom", "spins": {"B": "doublet", "B⁺": "singlet", "B⁻": "triplet"}, "in_ωB97M-V_eV": {"adiabatic ionisation energy": 8.25, "adiabatic electron affinity": 0.32}}, {"species": "F", "name": "fluorine atom", "spins": {"F": "doublet", "F⁺": "triplet", "F⁻": "singlet"}, "in_ωB97M-V_eV": {"adiabatic ionisation energy": 17.43, "adiabatic electron affinity": 3.34}}], "thresholds": [{"bond dissociation energy at 0 K": "BF → B + F", "eV": {"ωB97M-V": 7.88, "PBE0-D3(BJ)": 7.67, "r²SCAN-D4": 7.72, "B2GP-PLYP-D3(BJ)": 7.72, "CCSD(T)": 7.76}, "agreement": "They agree on its sign, and span 0.21 eV (3% of ωB97M-V's).", "of_which_eV": {"zero-point": -0.09, "spin–orbit": 0.0}}, {"dissociative ionisation": "e⁻ + BF → B⁺ + F + 2 e⁻", "eV": {"ωB97M-V": 16.13, "PBE0-D3(BJ)": 16.32, "r²SCAN-D4": 16.49, "B2GP-PLYP-D3(BJ)": 16.18, "CCSD(T)": 15.99}, "agreement": "They agree on its sign, and span 0.50 eV (3% of ωB97M-V's).", "of_which_eV": {"zero-point": -0.09, "spin–orbit": 0.0}, "dissociation_energy_of_BF⁺_into_these_in_ωB97M-V_eV": 5.05}, {"dissociative ionisation": "e⁻ + BF → B + F⁺ + 2 e⁻", "eV": {"ωB97M-V": 25.31, "PBE0-D3(BJ)": 25.1, "r²SCAN-D4": 25.25, "B2GP-PLYP-D3(BJ)": 25.09, "CCSD(T)": 25.08}, "agreement": "They agree on its sign, and span 0.23 eV (1% of ωB97M-V's).", "of_which_eV": {"zero-point": -0.09, "spin–orbit": 0.0}, "dissociation_energy_of_BF⁺_into_these_in_ωB97M-V_eV": 14.23}, {"dissociative attachment": "e⁻ + BF → B⁻ + F", "eV": {"ωB97M-V": 7.56, "PBE0-D3(BJ)": 7.21, "r²SCAN-D4": 7.15, "B2GP-PLYP-D3(BJ)": 7.49, "CCSD(T)": 7.5}, "agreement": "They agree on its sign, and span 0.41 eV (5% of ωB97M-V's).", "of_which_eV": {"zero-point": -0.09, "spin–orbit": 0.0}}, {"dissociative attachment": "e⁻ + BF → B + F⁻", "eV": {"ωB97M-V": 4.55, "PBE0-D3(BJ)": 4.45, "r²SCAN-D4": 4.44, "B2GP-PLYP-D3(BJ)": 4.36, "CCSD(T)": 4.41}, "agreement": "They agree on its sign, and span 0.19 eV (4% of ωB97M-V's).", "of_which_eV": {"zero-point": -0.09, "spin–orbit": 0.0}}, {"ion pair": "e⁻ + BF → B⁺ + F⁻ + e⁻", "eV": {"ωB97M-V": 12.8, "PBE0-D3(BJ)": 13.1, "r²SCAN-D4": 13.2, "B2GP-PLYP-D3(BJ)": 12.82, "CCSD(T)": 12.64}, "agreement": "They agree on its sign, and span 0.56 eV (4% of ωB97M-V's).", "of_which_eV": {"zero-point": -0.09, "spin–orbit": 0.0}}]}], "notes": ["In ωB97M-V the lowest dissociative ionisation here is e⁻ + BF → B⁺ + F + 2 e⁻, at 16.13 eV. It's the lowest in the other methods too.", "In ωB97M-V the lowest dissociative attachment here is e⁻ + BF → B + F⁻, at 4.55 eV. It's the lowest in the other methods too."]}, "structures": [{"species": "BF", "spin": "singlet", "in_ωB97X-D3(BJ)": {"parts": [{"part": "B", "count": 1, "Hirshfeld_charge_e": 0.08}, {"part": "F", "count": 1, "distances_Å": {"B–F": 1.27}, "Hirshfeld_charge_e": -0.08}], "zero_point_energy_eV": 0.087, "harmonic_wavenumbers_cm⁻¹": "1410", "atoms_Å": "B 0.000 0.000 0.000; F -0.044 -1.077 0.671"}}, {"species": "BF⁺", "spin": "doublet", "⟨S²⟩_in_ωB97M-V": 0.75, "starts_relaxed": {"by DFT": 4}, "in_ωB97X-D3(BJ)": {"parts": [{"part": "B", "count": 1, "Hirshfeld_charge_e": 0.92, "Hirshfeld_spin": 0.97}, {"part": "F", "count": 1, "distances_Å": {"B–F": 1.218}, "Hirshfeld_charge_e": 0.08, "Hirshfeld_spin": 0.03}], "zero_point_energy_eV": 0.105, "harmonic_wavenumbers_cm⁻¹": "1700", "atoms_Å": "B 0.000 0.000 0.000; F -0.131 -1.025 0.644"}}], "run_times": ["ωB97X-D3(BJ) relaxations of a neutral species, with its vibrations, and its single points in four functionals and with spin–orbit coupling, and its ions at that structure, its Hartree–Fock orbitals and its dipole in small fields, in PySCF, 3 runs (1 to 2 atoms): 14 to 24 s each on 4 vCPUs (AMD EPYC).", "CCSD(T) in a quadruple-zeta basis, in PySCF, 8 runs (1 to 2 atoms): 6 to 13 s each on 4 vCPUs (AMD EPYC).", "ωB97X-D3(BJ) relaxations of a cation, with its vibrations, and its single points in four functionals and with spin–orbit coupling, in PySCF, 3 runs (1 to 2 atoms): 7 to 25 s each on 4 vCPUs (AMD EPYC, Intel Xeon).", "ωB97X-D3(BJ) relaxations of an anion, in PySCF (2 atoms): 18 s on 4 vCPUs (AMD EPYC).", "ωB97X-D3(BJ) relaxations of an anion, with its vibrations, and its single points in four functionals and with spin–orbit coupling, in PySCF, 2 runs (1 atoms): 12 to 13 s each on 4 vCPUs (AMD EPYC)."]}